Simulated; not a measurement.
{"formula": "NbRu", "space_group": "P4/mmm", "property": "lattice thermal conductivity", "of": {"temperature_K": 300}, "method": {"name": "harmonic phonons by finite displacements in r²SCAN", "program": "Our DFT code for the forces and phonopy 4.13 for the interpolation, with our own scripts for the force constants and sums", "known_error": "In our tests of r²SCAN, 11 of 136 crystals with a measured structure had an imaginary mode, and in 7 crystals whose lowest mode was at 20i to 73i cm⁻¹, VASP's lay within 9 cm⁻¹ of it."}, "notes": ["The electrons are smeared by 0.15 eV, which weakens any anomaly that comes from the Fermi surface.", "In a metal an imaginary mode can depend on the functional: in our test on a compound without moments, one of about 70i cm⁻¹ in r²SCAN was a real 75 in PBEsol.", "The k-points can move a metal's low modes far: in our tests a denser mesh raised one by half in one metal, and made a large imaginary one real in another.", "Wavevectors q are in the reciprocal axes of the conventional cell.", "The remaining notes are on the crystal's structure and ground state.", "A real form can lie above another if it is made at high pressure or temperature. DFT can also misrank two forms, as r²SCAN puts rutile above anatase, and hcp Co above bcc."], "caution": "The crystal's structure or ground state is in some doubt; see the notes after the results.", "structure": {"cell": {"a": 3.051, "c": 3.39}, "sites": [["Nb", "1a", 0, 0, 0], ["Ru", "1d", 0.5, 0.5, 0.5]], "relaxed_in": "r²SCAN", "starting_structure": "a calculated one from the Materials Project"}, "values": {"conductivity_W_per_m_K": null}, "ground_state": {"method": "r²SCAN", "program": "our DFT code", "energy_above_hull_meV_per_atom": 80, "magnetic_order": "none"}, "notes_on_the_results": {"notes": ["No conductivity was calculated, since the Boltzmann equation needs every phonon to be real.", "There are imaginary modes at 4 of the 10 wavevectors that were calculated. The lowest calculated mode is 158i cm⁻¹ at q = (1/4, 1/4, 1/2). It has 58% of its kinetic energy on Ru and 42% on Nb. Ru moves furthest. So the crystal, as calculated, would distort at 0 K, unless zero-point motion prevents it. Heat can make such a structure stable, which harmonic phonons can't show.", "The remaining notes are on the crystal's structure and ground state.", "The crystal lies 80 meV per atom above another structure of this formula, one built by analogy with a form of Nb₅VRu₆, in space group Immm."]}, "run_times": {"this_property": ["Our DFT code, r²SCAN single point (2 atoms, 7,840 k-points): 4 s on 4 vCPUs (AMD EPYC).", "Our DFT code, r²SCAN single point, 16 runs: from 12 s (2 atoms, 7,840 k-points) to 1.8 min (8 atoms, 1,960 k-points) on 16 vCPUs, summing to 9.8 min.", "phonopy, phonon spectrum and thermal properties from given force constants (2 atoms): 1 s on 4 vCPUs (Intel Xeon).", "phonopy, phonon density of states from given force constants (2 atoms): 1 s on 4 vCPUs (Intel Xeon).", "Together these used 2.6 vCPU-hours."]}}